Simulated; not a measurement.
{"formula": "Y6As5P", "space_group": "C2/m", "property": "relaxed structure and formation energy", "method": {"name": "r²SCAN", "program": "dft", "known_error": "On compounds other than oxides and halides in our tests, it missed measured formation enthalpies by 0.06 eV per atom and volumes by 1.6% on average. Its competing phases and elements may have used any of our builds. Put on one zero, their energies agreed within 0.13 meV per atom in nine of ten, but about one magnetic run in fifty ended in another state."}, "notes": ["A learned potential took the relaxation's first steps, and DFT finished it. No distortion of lower symmetry was looked for, except any that an order of spins or orbitals brings, so the crystal may be unstable against one.", "The hull is built from a list of measured and predicted phases of these elements, in the same method. Most of those were relaxed by a learned potential and then loosely by DFT, which in a few left the potential's cell as it was.", "In our tests the cohesive energies of 22 transition metals missed by 0.4 eV per atom on average, and a compound carries its elements' errors in proportion.", "The states at the Fermi level are averaged over about 0.1 eV.", "A label such as Y1 counts that element's sites, in the structure's order.", "The formation energy is relative to hcp Y (ferromagnetic in r²SCAN, unlike the real metal; the moments lower that metal by about 40 meV per Y atom), black As (not its usual form) and black P (measured enthalpies usually start from red P or else from white P, which lies higher).", "Our list of phases has no other structure of this formula, so none was compared."], "structure": {"cell": {"a": 7.107, "b": 12.309, "c": 7.103, "beta": 109.47}, "sites": [["Y", "4i", 0.2532, 0, 0.7481], ["Y", "8j", 0.2474, 0.3352, 0.748], ["As", "2a", 0, 0, 0], ["As", "4g", 0, 0.3325, 0], ["As", "4h", 0, 0.1666, 0.5], ["P", "2d", 0, 0.5, 0.5]], "relaxed_in": "r²SCAN", "before_relaxation": {"source": "a calculated one from the Alexandria database", "space_group": "C2/m", "cell": {"a": 7.118, "b": 12.322, "c": 7.113, "beta": 109.48}, "sites": [["Y", "4i", 0.2538, 0, 0.7479], ["Y", "8j", 0.2469, 0.3355, 0.7475], ["As", "2a", 0, 0, 0], ["As", "4g", 0, 0.3322, 0], ["As", "4h", 0, 0.1666, 0.5], ["P", "2d", 0, 0.5, 0.5]]}}, "values": {"formation_energy_eV_per_atom": -1.823, "energy_above_hull_meV_per_atom": 2, "cohesive_energy_eV_per_atom": 5.36, "band_gap_eV": 0.0, "states_at_fermi_level_per_eV_per_atom": 0.08, "unenhanced_sommerfeld_coefficient_mJ_per_K2_per_mol_of_atoms": 0.18, "density_g_per_cm3": 5.32, "volume_Å3_per_atom": 24.41, "magnetic_order": "none", "dimensions_of_bonding": 3, "is_polar": false, "nearest_neighbours_Å": {"Y–P": 2.87, "Y–As": 2.9}, "neighbours": {"Y1": "1 P at 2.87 Å and 5 As (4 at 2.90 and 1 at 2.93 Å) [YPAs₅ octahedron]", "Y2": "1 P at 2.87 Å and 5 As (4 at 2.90 and 1 at 2.92 Å) [YPAs₅ octahedron]", "As1": "6 Y (4 at 2.90 and 2 at 2.93 Å)", "As2": "6 Y (4 at 2.90 and 2 at 2.92 Å)", "As3": "6 Y at 2.90 Å", "P": "6 Y at 2.87 Å"}, "lowest_mixture_of_other_formulas": [{"formula": "YAs", "space_group": "Fm-3m", "share_of_atoms": 0.833, "formation_energy_eV_per_atom": -1.816, "structure_is_from": "the Materials Project"}, {"formula": "YP", "space_group": "Fm-3m", "share_of_atoms": 0.167, "formation_energy_eV_per_atom": -1.872, "structure_is_from": "the Materials Project"}], "energy_above_that_mixture_meV_per_atom": 2}, "notes_on_the_results": {"notes": ["Through its 5 As and 1 P, each Y shares edges with 12 Y, and corners with 6 Y (Y–P/As–Y 179 to 180°).", "No lower state came from starting with parallel spins.", "It has no gap, as the valence and conduction bands overlap, by at least 0.56 eV."]}, "run_times": {"relaxation_and_ground_state": ["The learned potential PET-MAD, first guess at the structure, which DFT may not use (12 atoms): 11 s on 4 vCPUs (Intel Xeon).", "r²SCAN single point, 2 runs (12 atoms): 11 s (5×5×5 k-mesh, light settings) and 18 s (36 k-points, spin-polarised) on 4 vCPUs (AMD EPYC).", "r²SCAN single point, 3 runs (12 atoms): from 9 s (5×5×5 k-mesh, spin-polarised, light settings) to 12 s (288 k-points) on 16 vCPUs (AMD EPYC), summing to 30 s.", "r²SCAN relaxation (12 atoms, 135 k-points, 4 steps): 12 s on 16 vCPUs (AMD EPYC).", "r²SCAN single point with band energies, 2 runs (12 atoms, 180 k-points): 10 s (bands at 28 k-points) and 24 s (bands at 230 k-points) on 16 vCPUs (AMD EPYC).", "Together these used 23 vCPU-minutes."]}}